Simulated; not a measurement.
{"formula": "NaB(OH)4", "space_group": "P2_12_12_1", "property": "refractive index and optical absorption", "method": {"name": "r²SCAN by independent particles, moved to HSE06's gap, without excitons, local fields, phonons or spin–orbit coupling", "program": "dft", "known_error": "In our tests on 54 crystals with direct gaps over 1.2 eV, it missed the refractive index measured below the gap by 3% on average, while Abbe numbers were about a quarter too high, and absorption near the edge was often only half the measured."}, "notes": ["The onsets share the error of HSE06's gap. In our tests on 19 crystals other than halides to which it gave over 6 eV, HSE06 missed the measured gap, mostly an edge of absorption, by 0.65 eV on average, and was usually too narrow.", "The remaining notes are on the crystal's structure and ground state.", "The gap in r²SCAN is typically 20 to 30% too narrow, by our tests."], "structure": {"cell": {"a": 5.328, "b": 6.484, "c": 9.432}, "sites": [["Na", "4a", 0.0433, 0.2206, 0.2286], ["H", "4a", 0.0053, 0.7311, 0.7836], ["H", "4a", 0.1578, 0.2174, 0.9377], ["H", "4a", 0.1799, 0.8985, 1.0018], ["H", "4a", 0.2166, 0.445, 0.5932], ["B", "4a", 0.0234, 0.5092, 0.9399], ["O", "4a", 0.1025, 0.7009, 0.8699], ["O", "4a", 0.1089, 0.5157, 0.0893], ["O", "4a", 0.1341, 0.3279, 0.8681], ["O", "4a", 0.2467, 0.0108, 0.0599]], "relaxed_in": "r²SCAN", "starting_structure": "a calculated one from the Open Quantum Materials Database"}, "values": {"refractive_index_at_long_wavelengths": 1.49, "electronic_permittivity": 2.23, "refractive_index_at_589_nm": 1.5, "refractive_index_at_589_nm_by_polarisation": {"along a": 1.49, "along b": 1.5, "along c": 1.51}, "birefringence_at_long_wavelengths": 0.012, "birefringence_at_589_nm": 0.012, "abbe_number": 86, "onset_of_direct_absorption_at_1_per_μm_eV": 7.44, "onset_above_band_gap_eV": 0.23, "onset_of_direct_absorption_at_10_per_μm_eV": 8.26, "direct_absorption_at_589_nm_per_μm": 0, "efficiency_of_an_ideal_solar_cell_0.5_μm_thick_by_direct_absorption_percent": 0.0}, "measured": ["Measured on NaBO2(H2O)2 (P-1): refractive index 1.473 (at 589 nm, middle principal value).", "Measured on NaBO2(H2O)2 (P-1): refractive index 1.484 (at 589 nm, greatest principal value).", "Measured on NaBO2(H2O)2 (P-1): refractive index 1.439 (at 589 nm, least principal value)."], "ground_state": {"method": "r²SCAN", "program": "dft", "energy_above_hull_meV_per_atom": 0, "magnetic_order": "none"}, "notes_on_the_results": {"notes": ["Every transition is moved up by 1.27 eV, which makes the least direct gap 7.27 eV, as in HSE06. The band gap in HSE06 is 7.21 eV, and without phonons nothing is absorbed between the two.", "The transition across r²SCAN's least direct gap, at Γ, is forbidden or nearly so: its Kane energy 2|p|²/m is under 0.01 eV. The first transition at that point whose mean Kane energy is 1 eV or more lies 0.13 eV higher.", "Some polarisation reaches 1 per μm at 7.41 eV, and at 7.55 eV all of them do, a spread of 0.14 eV. By axis, it is first reached at 7.55 eV along a, 7.41 eV along b and 7.43 eV along c.", "Up to 14 eV, the mean ε₂, smoothed by 0.1 eV, has peaks of 1.1 at 9.9 eV and 1.7 at 12.8 eV."]}, "run_times": {"this_property": ["HSE06 single point with band energies (40 atoms, 18 k-points, bands at 7 k-points): 32 s on 16 vCPUs (AMD EPYC).", "r²SCAN single point with independent-particle optics (40 atoms, 48 k-points, 24-point k-mesh for the optics, 172 bands, k·p interpolation between the k-points): 75 s on 4 vCPUs (AMD EPYC).", "r²SCAN single point with independent-particle optics (40 atoms, 48 k-points, 1 k-point for the optics, 65 empty bands): 35 s on 4 vCPUs (AMD EPYC).", "Together these used 16 vCPU-minutes."]}}